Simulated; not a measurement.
{"formula": "Tl4SnS4", "space_group": "P2_1/c", "property": "spin–orbit splittings at the band edges", "method": {"name": "r²SCAN with spin–orbit coupling", "program": "dft", "known_error": "In our tests on 11 semiconductors with no atom heavier than tellurium, r²SCAN's split-off energies were typically 5% under the measured ones (in Carrier and Wei, arXiv:cond-mat/0403409), while its gaps are usually too narrow, and its spin splittings have had only one test against measurement (Sakano et al., arXiv:1205.3005)."}, "notes": ["The bands, and so the gap, were made self-consistent with spin–orbit coupling, with no atom moved.", "The crystal has an inversion, which with time reversal keeps every level twofold, so no band's spins are split.", "Coordinates of k are in the reciprocal axes of the conventional cell.", "The remaining notes are on the crystal's structure and ground state.", "The gap in r²SCAN+rVV10 is typically 20 to 30% too narrow, by our tests.", "With spin–orbit coupling a gap in r²SCAN+rVV10 is usually too narrow, so it needn't be nearer the real one than the gap without."], "caution": "The crystal's structure or ground state is in some doubt; see the notes after the results.", "structure": {"cell": {"a": 8.313, "b": 8.215, "c": 15.312, "beta": 103.65}, "sites": [["Tl", "4e", 0.0269, 0.0184, 0.1227], ["Tl", "4e", 0.1996, 0.101, 0.6344], ["Tl", "4e", 0.3903, 0.6731, 0.6129], ["Tl", "4e", 0.3964, 0.7032, 0.3609], ["Sn", "4e", 0.2084, 0.1157, 0.3793], ["S", "4e", 0.0559, 0.6869, 0.2171], ["S", "4e", 0.1762, 0.6196, 0.9674], ["S", "4e", 0.3025, 0.1481, 0.9687], ["S", "4e", 0.405, 0.0545, 0.2913]], "relaxed_in": "r²SCAN+rVV10", "starting_structure": "a measured one from the Crystallography Open Database"}, "values": {"r²SCAN_gap_without_the_coupling_eV": 1.83, "r²SCAN_gap_with_the_coupling_eV": 1.68, "valence_top_at": "near k = (0.23, 0.18, −0.04)", "conduction_bottom_at": "near k = (0.5, 0.33, 0)", "valence_spin_splitting_meV": 0, "valence_spin_splitting_coefficient_α_eV_Å": 0, "conduction_spin_splitting_meV": 0, "conduction_spin_splitting_coefficient_α_eV_Å": 0}, "measured": ["Measured: band gap 2.0 eV.", "Measured: band gap 1.31 eV."], "ground_state": {"method": "r²SCAN+rVV10", "program": "dft", "energy_above_hull_meV_per_atom": 0, "magnetic_order": "none"}, "notes_on_the_results": {"notes": ["Without the coupling, neither edge is a threefold level that lies clear of the other bands, so no split-off energy is given.", "The remaining notes are on the crystal's structure and ground state.", "The ground state's band edges weren't searched for again with spin–orbit coupling, so its gap with that may be too wide."]}, "run_times": {"this_property": ["r²SCAN single point (36 atoms, 12 k-points): 23 s on 4 vCPUs (AMD EPYC).", "r²SCAN single point (36 atoms, 48 k-points): 19 s on 16 vCPUs (AMD EPYC).", "r²SCAN single point with band energies, 3 runs (36 atoms, 12 k-points): from 23 s (bands at 30 k-points) to 27 s (bands at 44 k-points) on 16 vCPUs (AMD EPYC), summing to 74 s.", "r²SCAN+SOC single point with band energies (36 atoms, 12 k-points, with a search for the band edges over many further k-points): 47 s on 16 vCPUs (AMD EPYC).", "Together these used 39 vCPU-minutes."]}}